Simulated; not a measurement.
{"formula": "ScCoSb", "space_group": "P-62m", "property": "relaxed structure and formation energy", "method": {"name": "r²SCAN", "program": "dft", "known_error": "On magnetic metals in our tests, it missed measured formation enthalpies by 0.08 eV per atom and volumes by 2% on average."}, "notes": ["A learned potential took the relaxation's first steps, and DFT finished it. No distortion of lower symmetry was looked for, except any that an order of spins or orbitals brings, so the crystal may be unstable against one.", "The values with spin–orbit coupling rest on a further run, with no atom moved and the spins started along c. All the others leave it out.", "The hull is built from a list of measured and predicted phases of these elements, in the same method. Most of those were relaxed by a learned potential and then loosely by DFT, which in a few left the potential's cell as it was.", "In our tests the cohesive energies of 22 transition metals missed by 0.4 eV per atom on average, and a compound carries its elements' errors in proportion.", "The states at the Fermi level are averaged over about 0.1 eV.", "A label such as Sb1 counts that element's sites, in the structure's order.", "r²SCAN puts the magnetic metals Cr, Fe and Co too low in energy beside many of their compounds, so one that has been made can seem unstable, most of all where that element is among its competing phases. In our tests, the formation energies of CoSb, Co₂P, Zr₂Co, HfCo₂, FeGe, FeSi and Cr₃Si lay about 0.1 to 0.2 eV per atom above measured ones, but those of Pt's alloys with Cr or Fe (CrPt₃, FePt, FePt₃ and Fe₃Pt) lay about as far below.", "r²SCAN can give a metal moments that are too large, or that the real one lacks, and can choose the wrong order."], "values": {"formation_energy_eV_per_atom": -0.598, "energy_above_hull_meV_per_atom": 149, "cohesive_energy_eV_per_atom": 4.36, "band_gap_eV": 0.0, "states_at_fermi_level_per_eV_per_atom": 0.18, "unenhanced_sommerfeld_coefficient_mJ_per_K2_per_mol_of_atoms": 0.42, "density_g_per_cm3": 6.97, "volume_Å3_per_atom": 17.93, "magnetic_order": "antiferromagnetic", "kind_of_order_is_decided_in_this_method": true, "net_moment_μB_per_formula_unit": 0.0, "formation_energy_with_spin_orbit_eV_per_atom": -0.596, "band_gap_with_spin_orbit_eV": 0.0, "states_at_fermi_level_with_spin_orbit_per_eV_per_atom": 0.18, "dimensions_of_bonding": 3, "is_polar": false, "nearest_neighbours_Å": {"Co–Sb": 2.61, "Sc–Sb": 2.85}, "neighbours": {"Sc": "5 Sb (1 at 2.85 and 4 at 2.87 Å), 6 Co (2 at 3.06 and 4 at 3.20 Å) and 4 Sc at 3.52 Å", "Co": "4 Sb (2 at 2.61 and 2 at 2.62 Å), 2 Co at 2.85 Å and 6 Sc (2 at 3.06 and 4 at 3.20 Å)", "Sb1": "6 Co at 2.61 Å and 3 Sc at 2.85 Å", "Sb2": "3 Co at 2.62 Å and 6 Sc at 2.87 Å"}, "shortest_distances_of_other_pairs_Å": {"Sb–Sb": 3.92}, "lowest_mixture_of_other_formulas": [{"formula": "ScSb", "space_group": "Fm-3m", "share_of_atoms": 0.667, "formation_energy_eV_per_atom": -1.121, "structure_is_from": "the Materials Project"}, {"formula": "Co", "share_of_atoms": 0.333}], "energy_above_that_mixture_meV_per_atom": 149}, "structure": {"cell": {"a": 6.782, "c": 4.05}, "sites": [["Sc", "3f", 0.4204, 0, 0], ["Co", "3g", 0.7577, 0, 0.5], ["Sb", "1a", 0, 0, 0], ["Sb", "2d", "1/3", "2/3", 0.5]], "relaxed_in": "r²SCAN", "before_relaxation": {"source": "a guess, made by putting other elements into a structure that a learned potential had relaxed, and scaling its cell", "space_group": "P-62m", "cell": {"a": 6.685, "c": 4.049}, "sites": [["Sc", "3f", 0.42, 0, 0], ["Co", "3g", 0.7528, 0, 0.5], ["Sb", "1a", 0, 0, 0], ["Sb", "2d", "1/3", "2/3", 0.5]]}}, "notes_on_the_results": {"notes": ["The formation energy is relative to hcp Sc (ferromagnetic in r²SCAN, unlike the real metal; the moments lower it by about 40 meV per atom), ferromagnetic fcc Co (lower in r²SCAN than its usual form) and rhombohedral Sb.", "Another structure of this formula, one built by analogy with a form of ScCoP, in space group Pnma, lies 51 meV per atom below the crystal. That structure has a formation energy of −0.649 eV per atom and 18.0 Å³ per atom, and is listed with 12 atoms in its primitive cell. On its own mesh of k-points, that structure's gap is zero in r²SCAN (a full calculation may find another magnetic order, and a gap that differs by about 1 eV).", "It has no gap, as the valence and conduction bands overlap, by at least 0.32 eV.", "With spin–orbit coupling it has no gap, as the valence and conduction bands overlap by at least 0.31 eV. Without it there is none, as they overlap by at least 0.32 eV. The two overlaps come from different k-points, so a change in them needn't all be the coupling's."]}, "run_times": {"relaxation_and_ground_state": ["The learned potential PET-OMat, first guess at the structure, which DFT may not use (9 atoms): 8 s on 4 vCPUs (AMD EPYC).", "r²SCAN single point, 6 runs (9 atoms): from 12 s (360 k-points, light settings) to 1.8 min (360 k-points, spin-polarised, light settings) on 4 vCPUs (AMD EPYC), summing to 6.1 min.", "r²SCAN single point, 15 runs (spin-polarised): from 10 s to 4.4 min (both of those: 18 atoms, 180 k-points, light settings) on 16 vCPUs, summing to 26 min.", "r²SCAN relaxation, 5 runs (spin-polarised): from 39 s (9 atoms, 324 k-points, 5 steps) to 7.0 min (18 atoms, 120 k-points, 9 steps) on 16 vCPUs (AMD EPYC), summing to 12 min.", "r²SCAN single point, with its SCF unconverged (9 atoms, 360 k-points, spin-polarised, light settings): 6.8 min on 4 vCPUs (AMD EPYC).", "r²SCAN single point with band energies, 3 runs (18 atoms, 384 k-points, spin-polarised): from 52 s (bands at 33 k-points) to 2.7 min (bands at 211 k-points) on 16 vCPUs (AMD EPYC), summing to 4.6 min.", "r²SCAN single point with density of states (18 atoms, 100 k-points, 800-point k-mesh for the density of states, spin-polarised): 31 s on 16 vCPUs (AMD EPYC).", "r²SCAN+SOC single point with density of states (18 atoms, 100 k-points, 800-point k-mesh for the density of states): 4.9 min on 16 vCPUs (AMD EPYC).", "r²SCAN+SOC single point with band energies (18 atoms, 100 k-points, bands at 12 k-points): 2.5 min on 16 vCPUs (AMD EPYC).", "Together these used 14 vCPU-hours."]}}